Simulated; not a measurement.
{"formula": "CaIn2F8", "space_group": "C2/m", "property": "Seebeck coefficient against doping and temperature", "of": {"carriers": "electrons"}, "method": {"name": "Boltzmann equation at a constant relaxation time, on HSE06's bands with spin–orbit coupling, as our own script fitted them to its levels and r²SCAN's", "program": "The DFT code and BoltzTraP2 26.3.1", "known_error": "In our only tests with gaps over 1 eV in r²SCAN, on three oxides and TiCoSb, whose gaps reach 2.2 eV, it fell short of all 14 measured coefficients, typically by a third."}, "notes": ["BoltzTraP2 interpolated the bands from 131 k-points that symmetry leaves distinct, and misses further points near the edges by about 2 meV.", "Each mass is that of one parabolic band with as many electrons and the same conductivity or Seebeck coefficient.", "The values without an axis are for grains of all orientations side by side. In so low a symmetry the axes are the conductivity's principal ones, which are found anew at each doping and temperature.", "While one sign of carrier conducts, the coefficient depends on how the relaxation time changes with energy, and not on its length. The second set of values has scattering in proportion to the density of states, which in doped crystals missed measurements by more, nearly always falling short, and sometimes had the wrong sign.", "The highest power factor is sought among the dopings of 10¹⁷ to 10²¹ per cm³ that give the coefficient the carriers' own sign, and leave the Fermi level within 0.5 eV of the gap.", "Doping only moves the Fermi level in the static crystal's bands, which is crude at 10²¹ per cm³. Phonon drag and polarons are left out, and whether the crystal can be so doped or so heated isn't calculated.", "The remaining notes are on the crystal's structure and ground state.", "The gap of a halide in r²SCAN is typically 25 to 35% too narrow, by our tests."], "caution": "Some of these results are doubtful; see the notes after them.", "values": {"net_doping_per_cm3": [1e+18, 1e+19, 1e+20, 1e+21], "seebeck_coefficient_microvolt_per_K": {"300 K": [-422, -230, -78, null], "600 K": [-512, -316, -138, null], "900 K": [-566, -369, -182, null]}, "seebeck_coefficient_with_scattering_by_density_of_states_microvolt_per_K": {"300 K": [-372, -186, -52, null], "600 K": [-464, -269, -100, null], "900 K": [-516, -319, -137, null]}, "seebeck_coefficient_by_axis_microvolt_per_K": {"best conducting": {"300 K": [-422, -230, -78, null], "600 K": [-513, -317, -139, null], "900 K": [-567, -370, -183, null]}, "second": {"300 K": [-422, -230, -78, null], "600 K": [-512, -316, -138, null], "900 K": [-566, -369, -182, null]}, "third": {"300 K": [-422, -230, -77, null], "600 K": [-512, -315, -137, null], "900 K": [-564, -367, -180, null]}}, "conductivity_over_relaxation_time_1e18_per_ohm_m_s": {"300 K": [0.049, 0.48, 4.7, null], "600 K": [0.047, 0.47, 4.6, null], "900 K": [0.046, 0.46, 4.5, null]}, "conductivity_over_relaxation_time_by_axis_1e18_per_ohm_m_s": {"best conducting": {"300 K": [0.052, 0.52, 5.1, null], "600 K": [0.051, 0.51, 5.0, null], "900 K": [0.05, 0.5, 4.9, null]}, "second": {"300 K": [0.052, 0.52, 5.0, null], "600 K": [0.051, 0.51, 5.0, null], "900 K": [0.05, 0.49, 4.8, null]}, "third": {"300 K": [0.041, 0.41, 3.9, null], "600 K": [0.04, 0.4, 3.8, null], "900 K": [0.038, 0.38, 3.7, null]}}, "fermi_level_above_the_conduction_band_bottom_eV": {"300 K": [-0.06, 0.01, 0.13, null], "600 K": [-0.18, -0.05, 0.11, null], "900 K": [-0.32, -0.13, 0.08, null]}, "conductivity_mass_in_electron_masses": {"300 K": [0.58, 0.58, 0.6, null], "600 K": [0.6, 0.6, 0.61, null], "900 K": [0.61, 0.61, 0.63, null]}, "seebeck_mass_in_electron_masses": {"300 K": [0.57, 0.58, 0.58, null], "600 K": [0.58, 0.58, 0.58, null], "900 K": [0.58, 0.58, 0.59, null]}, "highest_power_factor_over_relaxation_time_1e10_W_per_m_K2_s": {"300 K": 3.2, "600 K": 8.8, "900 K": 16}, "doping_at_that_power_factor_per_cm3": {"300 K": 4e+19, "600 K": 1e+20, "900 K": 2e+20}, "seebeck_coefficient_at_that_power_factor_microvolt_per_K": {"300 K": -129, "600 K": -136, "900 K": -136}, "gap_of_these_bands_eV": 6.88}, "structure": {"cell": {"a": 8.886, "b": 6.689, "c": 5.512, "beta": 103.21}, "sites": [["Ca", "2a", 0, 0, 0], ["In", "4i", 0.3192, 0, 0.5561], ["F", "4i", 0.1883, 0, 0.811], ["F", "4i", 0.438, 0, 0.2683], ["F", "8j", 0.1433, 0.1921, 0.3206]], "relaxed_in": "r²SCAN", "starting_structure": "a calculated one from the Alexandria database"}, "ground_state": {"method": "r²SCAN", "program": "dft", "energy_above_hull_meV_per_atom": 33, "magnetic_order": "none"}, "notes_on_the_results": {"notes": ["The bands are r²SCAN's, corrected by a fit to HSE06's own levels at 48 k-points. Near the edges the fit misses a point that is left out of it by about 6 meV, on average.", "The bands have a gap of 6.88 eV, against a gap of 5.46 eV in r²SCAN with spin–orbit coupling.", "Within 0.3 eV of their bottom, the conduction bands have minima at Γ (one valley).", "A null Seebeck coefficient at one doping is where the Fermi level would lie over 0.5 eV beyond the gap, which wasn't calculated."]}, "run_times": {"this_property": ["r²SCAN+SOC single point with band energies, 5 runs (11 atoms, 60 k-points): from 7 s (bands at 10 k-points) to 16 s (bands at 72 k-points) on 16 vCPUs (AMD EPYC), summing to 53 s.", "Gaussian-process model of a hybrid's correction to the bands, 3 runs: 1 to 2 s each on 4 vCPUs (Intel Xeon), summing to 5 s.", "HSE06+SOC single point with band energies, 2 runs (11 atoms, 3×3×3 k-mesh, light settings): 50 s (bands at 17 k-points) and 61 s (bands at 21 k-points) on 16 vCPUs (AMD EPYC).", "BoltzTraP2, band interpolation and Boltzmann transport (11 atoms, 15 bands, 131 irreducible k-points): 9 s on 4 vCPUs (Intel Xeon).", "BoltzTraP2, band interpolation and search for valleys (11 atoms, 15 bands, 131 irreducible k-points): 3 s on 4 vCPUs (Intel Xeon).", "Together these used 45 vCPU-minutes."]}}